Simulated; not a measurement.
{"material": "amorphous SiO₂/largely crystalline HfO₂ with an oxide layer of 50% Ta and 50% W, at 3.6×10¹⁴ cations/cm²", "family": "thinner and thicker dipole layers between amorphous silica and largely crystalline hafnia", "design": {"dopant": "W", "codopant": "Ta", "share": 50, "cations": 4}, "added_cations_1e14_per_cm2": {"Ta": 1.81, "W": 1.81}, "method": "Learned potentials made this structure. NEP89 quenched the two films, and PET-MAD relaxed them, and then, with every mass set to 25 u, melted the middle of the stack at 5000 K, held it at 3200 K for 4.5 ps, cooled it to 1400 K in 9 ps and then to 100 K, and relaxed it. r²SCAN at 500 eV (PAW, Γ point, dipole correction) then relaxed it for up to 12 steps, towards 0.12 eV/Å. Atoms tagged 0 stayed where the potentials put them, and those tagged 2 moved as one body. The undoped stacks' and crystalline oxides' values were calculated beforehand in the DFT code, with the same PAW files. A threshold shift is the vacuum step of a blank, which is the same stack with a layer of HfO₂, less this stack's. The blank's layer has as many cations as this one. What HSE06 adds to the blank is taken from a blank with eight. No cell was tested for whether bonds still join the silica to the hafnia.", "check_against_measurements": "At this dose the method failed its check. With La, Al and Y, mean shifts from the blank were 0.165 V off, where predicting no shift gives 0.166, though the three came out in the measured order. From the stack with no layer, which wasn't the check's zero, they were 0.05 V off. The measured values were interpolated or scaled from other doses, and the other elements and quantities are unchecked at this one. Measured with Ta alone, in other stacks: about +0.1 V from a cap of unknown dose (Sato et al., VLSI Symposium 2008). No measured shift was compared for W.", "limits": "There is no silicon channel, gate metal or fixed charge, and the layer was put at the interface by hand. The potentials have no explicit long-range electrostatics. PET-MAD's energies favour large dipoles more than r²SCAN's do, so it probably exaggerates differences between layers. The slab's free faces can set its gap. The melt's height is fixed by an assumed volume for each oxide, which the added thickness mostly repeats.", "note": "This is one small glass. Its step scatters from glass to glass by 0.6 to 1.2 V, depending on the layer, so only the mean of many is a prediction. A state's shares are as the DFT code divides it among the atoms, and another division would give other shares.", "zero_of_the_shifts": "The blank only adds HfO₂ to HfO₂, which should shift nothing, yet its vacuum step lies 0.21 ± 0.05 V from that of the stack with no layer, for an unknown cause. So the zero of these shifts is unsure by about that much, and those from the blank were mostly more negative than the measured ones. This layer's mean shift is negative from the blank and positive from the stack with no layer, so the calculation doesn't show which way it moves a threshold.", "threshold_shift_of_all_cells_V": {"mean": -0.165, "standard_error": 0.078, "cells": 126, "mean_from_the_stack_with_no_layer": 0.047}, "r2SCAN": {"vacuum_step_hafnia_less_silica_eV": -1.497, "slab_gap_eV": 4.076, "highest_filled_state_shares": {"Si": 0.0, "O": 0.95, "Hf": 0.04, "W": 0.01, "Ta": 0.0}, "lowest_empty_state_shares": {"Si": 0.01, "O": 0.4, "Hf": 0.08, "W": 0.5, "Ta": 0.01}, "threshold_shift_V": -0.034, "largest_force_left_eV_per_angstrom": 0.088, "dopants": {"Ta": {"effective_coordination_number": 4.74, "oxygen_bond_angstrom": 1.911, "share_of_its_oxygens_on_Si": 0.56, "share_of_its_oxygens_on_Hf": 0.22}, "W": {"effective_coordination_number": 4.33, "oxygen_bond_angstrom": 1.818, "share_of_its_oxygens_on_Si": 0.11, "share_of_its_oxygens_on_Hf": 0.67}}, "Si_O_Si_bridges": 45, "oxygens_on_one_Si": 6, "O_O_bonds": 0}, "structure_from_the_learned_potentials": {"cell_angstrom": [10.5, 10.5, 28.0], "elements": "Si O O Si O O O O O O O O O O Si O O O O Si O Si O Si O O O Si O O Si O Si Si O O O O O Si O O Si Si Si Si Si O O O O O O Si Si O O O Si Si Si Si O O O O O O Si Si O O O O Hf O O Hf Hf O O Hf O O O O O Hf Hf O O Hf Hf O O Hf O O O O O Hf O O O Hf Hf Hf O O Hf O O O Hf O O O O O O O O Hf O Hf Hf Hf Hf O O O O O O O O Hf Hf Hf Hf O O O O O O O W Ta W O Ta O O O O O O", "tags": "100111110011010010000000101011011001100100010100000110010011110011111001221221222221111112221121211121212221121212221122112211212111221212221111111111111111111", "positions_angstrom": [[5.355, 5.305, 9.623], [6.033, 1.217, 6.046], [3.886, 8.082, 8.362], [3.062, 4.472, 11.535], [1.438, 1.145, 11.582], [10.207, 6.73, 11.205], [10.385, 0.487, 9.377], [6.666, 4.544, 10.18], [4.447, 2.524, 7.772], [1.002, 2.716, 5.009], [3.332, 2.99, 12.086], [7.412, 2.254, 10.859], [8.086, 0.843, 7.731], [1.609, 7.814, 9.602], [3.244, 1.565, 8.302], [6.092, 9.52, 7.578], [1.438, 4.662, 11.489], [9.304, 9.105, 7.78], [6.905, 5.936, 5.774], [1.547, 9.244, 5.613], [5.449, 5.414, 8.025], [9.769, 4.477, 8.241], [0.288, 3.91, 7.141], [2.596, 6.413, 5.736], [7.06, 0.315, 12.492], [10.462, 9.365, 5.333], [8.033, 10.238, 10.039], [6.982, 0.121, 6.748], [3.701, 5.461, 12.636], [3.917, 4.725, 10.153], [2.14, 1.703, 5.624], [9.15, 4.327, 11.309], [5.48, 8.126, 11.014], [4.805, 9.402, 8.549], [7.857, 9.764, 5.68], [8.784, 3.396, 8.944], [4.355, 8.066, 12.175], [8.753, 5.523, 7.551], [1.642, 5.239, 5.138], [2.982, 1.559, 11.456], [5.622, 3.816, 5.873], [9.032, 7.354, 5.717], [8.516, 5.862, 5.987], [7.965, 0.811, 11.28], [4.952, 2.414, 6.222], [0.197, 0.348, 11.002], [9.152, 8.893, 6.145], [4.192, 6.049, 5.716], [2.104, 0.169, 5.072], [2.278, 7.878, 5.031], [9.487, 4.816, 5.126], [3.082, 1.807, 9.858], [0.332, 9.285, 11.339], [5.515, 5.344, 6.389], [2.284, 7.912, 8.113], [5.235, 9.429, 10.096], [2.138, 6.531, 7.291], [2.01, 1.713, 7.26], [8.992, 10.413, 8.723], [0.91, 7.814, 11.096], [10.499, 5.167, 10.921], [7.995, 3.655, 10.343], [3.814, 0.082, 8.14], [1.738, 9.137, 7.216], [0.229, 5.115, 9.33], [9.47, 0.981, 11.821], [5.512, 6.804, 10.164], [3.877, 0.489, 12.265], [6.898, 9.33, 13.084], [0.465, 4.179, 5.551], [3.65, 2.209, 5.274], [5.597, 9.493, 14.029], [7.314, 10.16, 22.925], [2.066, 3.149, 22.942], [7.529, 8.325, 18.909], [2.066, 10.154, 22.93], [4.51, 6.646, 22.991], [2.223, 8.576, 18.83], [5.939, 3.149, 21.451], [9.754, 3.153, 22.988], [7.314, 3.156, 22.918], [0.694, 10.154, 21.458], [9.755, 6.656, 22.982], [8.91, 6.592, 19.212], [0.946, 10.226, 19.332], [8.865, 1.492, 17.26], [3.505, 3.102, 19.265], [4.925, 3.379, 17.792], [7.609, 4.96, 18.83], [2.066, 6.656, 22.941], [4.51, 3.144, 22.986], [0.696, 3.155, 21.467], [2.296, 4.784, 18.881], [7.159, 6.988, 15.608], [10.079, 4.904, 21.173], [4.98, 10.029, 17.621], [2.102, 8.402, 20.978], [8.668, 10.117, 18.927], [6.198, 10.102, 19.345], [5.878, 1.49, 17.541], [7.35, 8.403, 20.973], [10.284, 6.538, 17.65], [10.077, 8.405, 21.167], [1.008, 4.848, 17.376], [2.105, 4.906, 20.985], [8.608, 8.404, 22.555], [3.358, 1.396, 22.564], [7.519, 1.416, 18.816], [1.305, 6.648, 19.25], [7.352, 4.912, 20.969], [2.217, 1.493, 18.852], [4.509, 10.146, 22.989], [9.0, 4.911, 17.295], [9.755, 10.154, 22.981], [8.605, 1.404, 22.552], [7.349, 1.405, 20.967], [4.191, 0.166, 15.916], [9.446, 9.68, 15.678], [10.078, 1.407, 21.168], [4.822, 1.397, 21.167], [6.189, 3.272, 19.35], [3.874, 5.279, 17.781], [4.828, 4.9, 21.176], [3.358, 8.396, 22.564], [0.941, 1.302, 17.282], [5.234, 6.707, 16.864], [8.606, 4.904, 22.556], [10.074, 10.237, 17.468], [5.94, 10.15, 21.456], [8.65, 3.159, 19.101], [3.844, 8.085, 17.746], [3.415, 10.377, 18.818], [2.102, 1.409, 20.979], [4.826, 8.398, 21.173], [0.888, 3.13, 19.262], [7.316, 6.655, 22.935], [2.402, 1.284, 14.373], [0.696, 6.655, 21.464], [5.945, 6.65, 21.461], [3.361, 4.897, 22.569], [10.04, 3.171, 17.555], [4.289, 6.767, 15.094], [6.261, 8.531, 17.283], [6.265, 6.654, 19.217], [0.833, 8.447, 17.439], [0.207, 3.021, 15.526], [6.82, 8.29, 11.851], [8.808, 8.064, 17.33], [1.97, 2.68, 15.438], [3.391, 7.132, 13.435], [8.661, 7.964, 15.404], [8.218, 8.713, 13.766], [3.832, 10.329, 14.123], [2.76, 8.878, 14.244], [1.824, 7.361, 12.347], [6.248, 4.837, 17.212], [3.125, 2.547, 16.917], [2.59, 4.078, 14.693], [10.014, 6.824, 15.438]]}, "structure_after_r2SCAN": {"cell_angstrom": [10.5, 10.5, 28.0], "elements": "Si O O Si O O O O O O O O O O Si O O O O Si O Si O Si O O O Si O O Si O Si Si O O O O O Si O O Si Si Si Si Si O O O O O O Si Si O O O Si Si Si Si O O O O O O Si Si O O O O Hf O O Hf Hf O O Hf O O O O O Hf Hf O O Hf Hf O O Hf O O O O O Hf O O O Hf Hf Hf O O Hf O O O Hf O O O O O O O O Hf O Hf Hf Hf Hf O O O O O O O O Hf Hf Hf Hf O O O O O O O W Ta W O Ta O O O O O O", "tags": "100111110011010010000000101011011001100100010100000110010011110011111001221221222221111112221121211121212221121212221122112211212111221212221111111111111111111", "positions_angstrom": [[5.427, 5.406, 9.634], [6.033, 1.217, 6.046], [3.886, 8.082, 8.362], [3.089, 4.626, 11.617], [1.364, 1.342, 11.555], [10.241, 6.816, 11.221], [10.357, 0.528, 9.382], [6.711, 4.602, 10.18], [4.447, 2.524, 7.772], [1.002, 2.716, 5.009], [3.328, 3.109, 12.081], [7.425, 2.304, 10.83], [8.086, 0.843, 7.731], [1.634, 7.84, 9.617], [3.244, 1.565, 8.302], [6.092, 9.52, 7.578], [1.472, 4.8, 11.478], [9.304, 9.105, 7.78], [6.905, 5.936, 5.774], [1.547, 9.244, 5.613], [5.449, 5.414, 8.025], [9.769, 4.477, 8.241], [0.288, 3.91, 7.141], [2.596, 6.413, 5.736], [6.948, 0.432, 12.436], [10.462, 9.365, 5.333], [8.015, 10.252, 10.036], [6.982, 0.121, 6.748], [3.628, 5.547, 12.837], [3.995, 4.937, 10.28], [2.14, 1.703, 5.624], [9.185, 4.382, 11.311], [5.562, 8.184, 11.03], [4.805, 9.402, 8.549], [7.857, 9.764, 5.68], [8.812, 3.393, 8.956], [4.403, 8.033, 12.153], [8.753, 5.523, 7.551], [1.642, 5.239, 5.138], [2.931, 1.684, 11.466], [5.622, 3.816, 5.873], [9.032, 7.354, 5.717], [8.516, 5.862, 5.987], [7.93, 0.85, 11.255], [4.952, 2.414, 6.222], [0.18, 0.427, 11.006], [9.152, 8.893, 6.145], [4.192, 6.049, 5.716], [2.104, 0.169, 5.072], [2.278, 7.878, 5.031], [9.487, 4.816, 5.126], [3.108, 1.827, 9.863], [0.416, 9.38, 11.346], [5.515, 5.344, 6.389], [2.284, 7.912, 8.113], [5.238, 9.466, 10.104], [2.138, 6.531, 7.291], [2.01, 1.713, 7.26], [8.986, 10.416, 8.724], [0.953, 7.893, 11.117], [10.516, 5.254, 10.914], [8.029, 3.702, 10.348], [3.814, 0.082, 8.14], [1.738, 9.137, 7.216], [0.208, 5.172, 9.319], [9.422, 0.977, 11.84], [5.716, 6.914, 10.107], [3.758, 0.617, 12.355], [6.835, 9.493, 13.136], [0.465, 4.179, 5.551], [3.65, 2.209, 5.274], [5.504, 9.637, 14.03], [7.308, 10.737, 23.163], [2.06, 3.726, 23.18], [7.476, 8.889, 19.139], [2.06, 10.73, 23.168], [4.503, 7.223, 23.229], [2.194, 9.14, 19.051], [5.932, 3.726, 21.689], [9.747, 3.73, 23.226], [7.307, 3.733, 23.156], [0.687, 10.731, 21.696], [9.749, 7.233, 23.22], [8.873, 7.16, 19.446], [0.917, 10.795, 19.568], [8.876, 2.056, 17.502], [3.464, 3.674, 19.485], [4.885, 3.896, 18.028], [7.566, 5.523, 19.063], [2.06, 7.233, 23.179], [4.503, 3.72, 23.224], [0.689, 3.732, 21.705], [2.257, 5.353, 19.109], [7.12, 7.531, 15.868], [10.072, 5.48, 21.411], [4.959, 10.582, 17.814], [2.096, 8.978, 21.216], [8.637, 10.681, 19.158], [6.172, 10.666, 19.569], [5.872, 2.029, 17.76], [7.344, 8.98, 21.211], [10.24, 7.124, 17.898], [10.07, 8.982, 21.405], [0.955, 5.44, 17.624], [2.099, 5.483, 21.223], [8.602, 8.981, 22.793], [3.352, 1.973, 22.802], [7.509, 1.977, 19.045], [1.274, 7.226, 19.488], [7.346, 5.488, 21.207], [2.189, 2.025, 19.076], [4.503, 10.723, 23.227], [8.955, 5.482, 17.517], [9.749, 10.731, 23.219], [8.599, 1.981, 22.79], [7.343, 1.981, 21.205], [4.331, 0.472, 15.976], [9.301, 10.248, 15.86], [10.071, 1.984, 21.406], [4.816, 1.974, 21.405], [6.16, 3.825, 19.578], [3.812, 5.791, 17.962], [4.821, 5.477, 21.414], [3.352, 8.973, 22.802], [0.972, 1.736, 17.448], [5.163, 7.214, 17.042], [8.599, 5.48, 22.794], [10.002, 10.76, 17.667], [5.933, 10.726, 21.694], [8.629, 3.733, 19.316], [3.783, 8.601, 17.943], [3.39, 10.913, 19.011], [2.096, 1.985, 21.217], [4.819, 8.974, 21.411], [0.863, 3.675, 19.452], [7.309, 7.232, 23.172], [2.296, 1.432, 14.603], [0.69, 7.231, 21.702], [5.938, 7.227, 21.699], [3.355, 5.474, 22.807], [10.014, 3.775, 17.757], [4.292, 7.067, 15.233], [6.203, 9.058, 17.528], [6.232, 7.212, 19.483], [0.799, 9.015, 17.661], [0.295, 3.472, 15.773], [6.848, 8.387, 11.954], [8.77, 8.653, 17.563], [1.988, 2.853, 15.711], [3.413, 7.296, 13.515], [8.617, 8.499, 15.617], [8.187, 9.061, 13.902], [3.778, 10.554, 14.232], [2.765, 9.058, 14.31], [1.859, 7.502, 12.4], [6.2, 5.385, 17.461], [3.165, 2.83, 17.206], [2.786, 4.161, 14.965], [9.99, 7.387, 15.686]]}, "run_times": ["melt and quench of 2 cells with the learned potential PET-MAD, 64 runs (159 atoms): 2,509 to 5,052 s each on 4 vCPUs (AMD EPYC, Intel Xeon).", "r²SCAN relaxation, 128 runs (159 atoms): 104 to 680 s each on 16 vCPUs (AMD EPYC, Intel Xeon).", "HSE06 single point, 4 runs (159 atoms): 399 to 726 s each on 16 vCPUs (AMD EPYC)."]}